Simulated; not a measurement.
{"formula": "K2AuOH", "space_group": "P2_1/m", "property": "Bader charges", "method": {"name": "r²SCAN, with Bader's analysis of the density", "program": "our DFT code", "known_error": "In our tests on over 100 crystals, our DFT code's and VASP's mean charges of an element differed by 0.01 e in the median, and by about 0.3 e at most, in perchlorates, where our DFT code's match a calculation with all the electrons."}, "notes": ["A Bader charge is not an oxidation state: in a salt it's usually smaller, and in an alloy it also counts how the atoms share the space.", "Our own script averages the atoms' charges, and gives any maximum of the density on a bond between two like atoms of a non-metal or metalloid to those atoms.", "The values leave out spin–orbit coupling.", "The remaining notes are on the crystal's structure and ground state.", "In our tests on compounds of Rh, Ir, Pd, Pt or Au with oxygen or a halogen, the gap in r²SCAN was typically 30 to 50% narrower than HSE06's, which may itself be too wide."], "structure": {"cell": {"a": 6.792, "b": 4.125, "c": 8.715, "beta": 108.63}, "sites": [["K", "2e", 0.1985, 0.25, 0.3784], ["K", "2e", 0.2069, 0.25, 0.9669], ["Au", "2e", 0.668, 0.25, 0.2977], ["O", "2e", 0.8117, 0.25, 0.8289], ["H", "2e", 0.6614, 0.25, 0.7888]], "relaxed_in": "r²SCAN", "starting_structure": "a calculated one, made by putting other elements into a structure from the Materials Project or the Crystallography Open Database and relaxing it with the learned potential PET-OMat"}, "values": {"mean_charges_e": {"K": 0.82, "Au": -0.79, "O": -1.34, "H": 0.5}, "mean_basin_volumes_Å3": {"K": 21.6, "Au": 48.3, "O": 20.6, "H": 3.5}}, "ground_state": {"method": "r²SCAN", "program": "our DFT code", "energy_above_hull_meV_per_atom": 30, "magnetic_order": "none"}, "run_times": {"this_property": ["Our DFT code, r²SCAN single point with Bader charges (10 atoms, 168 k-points): 30 s on 4 vCPUs (Intel Xeon)."]}}